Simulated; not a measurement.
{"formula": "LiNbTe3O12", "space_group": "P2", "property": "orbital make-up of the electronic states", "method": {"name": "r²SCAN, with Löwdin's projections of the states", "program": "our DFT code", "known_error": "In our tests on 61 crystals, our DFT code and VASP agreed within 0.05 eV on a centre and 1 point on a share nine times in ten, but another choice of orbitals often changes a share by 10 to 60% of itself, and typically moves a centre by 0.1 eV, or by 0.3 for an early metal's d and 0.7 for a metal's p."}, "notes": ["Our DFT code projects the states on free atoms' orbitals, made orthogonal by Löwdin's method, and our own script averages over energy, so counts and shares are approximate.", "A shell's centre is the mean energy of the middle 80% of its filled states, over all its element's atoms, and its marks are the means around their 10% and 90% points. Its count includes its share of the bonds, so a formally empty shell has one too.", "What a shell has below the lowest energy that is counted, as in the 2s bands of N, O and F, is left out, so its count can be short.", "Energies are from the valence-band top, and states are counted down to −12 eV, or −17 for Te 5s. A shell may have gaps between its marks, so its centre is a mean and needn't be a level. Weight in a distant band can pull a mark far out, and the centre too.", "The shares of the highest filled and the lowest empty state are means over any states that are degenerate with them. Those within 0.3 eV can differ, since a flatter band nearby can outweigh that state.", "The rest of the states lies in shells that aren't named, such as most elements' outer s, or in no orbital, as between the atoms. Most metals' empty p shells aren't projected on, so their neighbours' counts and shares take in part of that weight.", "These states are calculated without spin–orbit coupling, which would split Te 5p.", "The remaining notes are on the crystal's structure and ground state.", "The gap in r²SCAN is typically 20 to 30% too narrow, by our tests."], "values": {"filled_shells": {"Nb 4d": {"electrons_per_atom": 2.5, "centre_eV": -3.4, "lower_mark_eV": -5.9, "upper_mark_eV": -1.4}, "Te 5s": {"electrons_per_atom": 0.7, "centre_eV": -9.7, "lower_mark_eV": -11.4, "upper_mark_eV": -7.0}, "Te 5p": {"electrons_per_atom": 1.3, "centre_eV": -5.45, "lower_mark_eV": -7.3, "upper_mark_eV": -3.2}, "O 2p": {"electrons_per_atom": 4.9, "centre_eV": -2.32, "lower_mark_eV": -6.0, "upper_mark_eV": -0.5}}, "shares_within_0.3_eV_of_the_valence_band_top_percent": {"O 2p": 97, "Nb 4d": 1, "the rest": 2}, "shares_within_0.3_eV_of_the_conduction_band_bottom_percent": {"O 2p": 43, "Te 5s": 32, "Nb 4d": 5, "Te 5p": 2, "the rest": 17}, "shares_of_the_highest_filled_state_percent": {"O 2p": 99, "the rest": 1}, "shares_of_the_lowest_empty_state_percent": {"O 2p": 41, "Te 5s": 32, "Nb 4d": 5, "Te 5p": 2, "the rest": 20}}, "structure": {"cell": {"a": 4.897, "b": 8.423, "c": 5.219, "beta": 91.99}, "sites": [["Li", "1a", 0, 0.0044, 0], ["Nb", "1d", 0.5, 0.0982, 0.5], ["Te", "1a", 0, 0.5943, 0], ["Te", "1b", 0, 0.7758, 0.5], ["Te", "1c", 0.5, 0.2855, 0], ["O", "2e", 0.2021, 0.767, 0.8271], ["O", "2e", 0.2097, 0.6142, 0.3206], ["O", "2e", 0.2339, 0.9378, 0.3818], ["O", "2e", 0.2506, 0.4468, 0.8642], ["O", "2e", 0.2836, 0.1239, 0.8209], ["O", "2e", 0.2999, 0.2648, 0.3004]], "relaxed_in": "r²SCAN", "starting_structure": "a calculated one from the Materials Project"}, "ground_state": {"method": "r²SCAN", "program": "our DFT code", "energy_above_hull_meV_per_atom": 33, "magnetic_order": "none"}, "notes_on_the_results": {"notes": ["The remaining notes are on the crystal's structure and ground state.", "Another structure of this formula, one from the Materials Project in space group P1, lies 27 meV per atom below the crystal."]}, "run_times": {"this_property": ["Our DFT code, r²SCAN single point with density of states (17 atoms, 75 k-points, 924-point k-mesh for the density of states): 75 s on 16 vCPUs (Intel Xeon)."]}}